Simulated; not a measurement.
{"formula": "MnTeS", "space_group": "F-43m", "property": "band gap and magnetic moments under pressure", "method": {"name": "r²SCAN, from cells of slightly less and more volume with the shape and atoms relaxed, at 0 K", "program": "dft", "known_error": "In our tests of r²SCAN on nine mostly stiff crystals without moments, the gap's dE/d ln V was on average 1.0 eV from the measured one and its dE/dP 7 meV per GPa, though a soft crystal's error per GPa can be many times that, and those tests say nothing of a magnet's slopes."}, "notes": ["The remaining notes are on the crystal's structure and ground state.", "r²SCAN can choose the wrong magnetic order, or give one to a crystal that really has none."], "caution": "Some of these results are doubtful; see the notes after them.", "values": {"gap_slope_with_pressure_meV_per_GPa": -43.8, "gap_slope_with_log_volume_eV": 1.54, "least_direct_gap_slope_with_log_volume_eV": 0.84, "log_moment_slope_with_log_volume": 0.57, "hydrostatic_bulk_modulus_GPa": 35.2}, "structure": {"cell": {"a": 10.359}, "sites": [["Mn", "16e", 0.1088, 0.1088, 0.1088], ["Te", "16e", 0.3712, 0.3712, 0.3712], ["S", "16e", 0.8828, 0.8828, 0.8828]], "relaxed_in": "r²SCAN", "starting_structure": "a guess, made by putting other elements into another crystal's structure, and relaxing or resizing it with learned potentials"}, "ground_state": {"method": "r²SCAN", "program": "dft", "energy_above_hull_meV_per_atom": 139, "band_gap_eV": 0.11, "band_gap_with_spin_orbit_eV": 0.0, "magnetic_order": "antiferromagnetic"}, "notes_on_the_results": {"notes": ["With 1% less and more volume (steps of 0.01 in ln V), and the shape and atoms relaxed, in the same magnetic order, the pressure changes by +0.36 and −0.34 GPa, which is a bulk modulus of 35.2 GPa.", "The r²SCAN gap changes by −15 meV when squeezed and by +15 meV when stretched, so dE/d ln V is 1.54 eV and dE/dP is −43.8 meV per GPa.", "The least direct gap changes by −10 meV when squeezed and by +7 meV when stretched, so its dE/d ln V is 0.84 eV and its dE/dP is −23.9 meV per GPa.", "The integral of the spin density's size, which is 1.42 μB per atom, changes by −0.57% when squeezed and by +0.57% when stretched, so d ln m/d ln V is 0.57.", "A slope of under 1 eV in the volume is within the method's error, so even its sign is unsure.", "Spin–orbit coupling closes the gap in r²SCAN, so these values, which leave it out, may be far off.", "The remaining notes are on the crystal's structure and ground state.", "In its magnetic order, a distortion strains the crystal by up to 2.6% and shifts atoms by up to 0.09 Å, which is averaged out in the structure that is given.", "Calculated moments can open a gap as narrow as this crystal's in one that is really a metal, as r²SCAN's do in TaSe₂, though a real gap may also be wider."]}, "run_times": {"this_property": ["r²SCAN relaxation in a fixed cell, 7 runs (24 atoms, 72 k-points, spin-polarised): from 20 s (1 step) to 46 s (5 steps) on 16 vCPUs (AMD EPYC), summing to 3.3 min.", "r²SCAN single point with band energies, 3 runs (24 atoms, 72 k-points, spin-polarised): from 50 s (bands at 47 k-points) to 62 s (bands at 67 k-points) on 16 vCPUs (AMD EPYC), summing to 2.9 min.", "Together these used 98 vCPU-minutes."]}}